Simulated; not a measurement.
{"formula": "La3Au3Bi4", "space_group": "I-43d", "property": "point defect", "of": {"defect": "O on Bi's site"}, "method": {"name": "r²SCAN+rVV10 supercell at one k-point, searched from several starting structures in PBEsol, corrected for its size, and set against HSE06's band edges", "program": "VASP 6.6.1, with our DFT code for the band edges and the permittivity, and pydefect 0.10.1 for the correction"}, "notes": ["Charges from +1 to −3 were calculated, in a supercell of 60 atoms whose images lie 10.3 Å apart. There, at one mean-value k-point, away from Γ, VASP relaxed 21 defect structures with PBEsol, and then, with r²SCAN+rVV10, the best at each charge that the defect held. A relaxation stops, often at its first step in the second functional, once it is predicted to gain under 4 meV more in the first or 8 meV in the second, and that gain is counted. One that runs out of steps may have up to 50 meV left. The size correction (after Kumagai and Oba) uses a static permittivity of 34.", "O₂ is taken as no richer than at 1000 K and 1 bar, and all else is at 0 K.", "The remaining notes are on the crystal's structure and ground state.", "The ground state's band edges weren't searched for again with spin–orbit coupling, so its gap with that may be too wide. The ground state's two gaps alone don't show whether spin–orbit coupling has inverted the bands.", "Without spin–orbit coupling, the gap in r²SCAN+rVV10 of a compound of Pb, Bi or Po can be far wider than the real one, as it is in PbTe and Bi₂Te₃.", "With spin–orbit coupling a gap in r²SCAN+rVV10 is usually too narrow, unless the bands are inverted, so it needn't be nearer the real one than the gap without."], "structure": {"cell": {"a": 10.334}, "sites": [["La", "12a", 0.375, 0, 0.25], ["Au", "12b", 0.875, 0, 0.25], ["Bi", "16c", 0.0874, 0.0874, 0.0874]], "relaxed_in": "r²SCAN+rVV10", "starting_structure": "a calculated one from the Materials Project"}, "values": {"host_band_gap_eV": 0.77, "stable_charges": [1, -1, -2, -3], "transition_levels": [{"charges": "+1/-1", "above_valence_band_eV": 0.4, "below_conduction_band_eV": 0.38}, {"charges": "-1/-2", "above_valence_band_eV": 0.59, "below_conduction_band_eV": 0.18}, {"charges": "-2/-3", "above_valence_band_eV": 0.71, "below_conduction_band_eV": 0.06}], "formation_energy_with_fermi_level_at_valence_band_top_eV": {"+1": 3.15, "0": 3.67, "-1": 3.94, "-2": 4.53, "-3": 5.24}, "formation_energy_with_fermi_level_in_mid_gap_eV": 3.53, "growth_for_these_energies": {"favours_the_defect": "most", "chemical_potentials_from_elements_at_0_K_eV": {"O": -4.28, "Bi": 0.0}, "in_equilibrium_with": ["elemental Bi", "solid LaAu₆ (structure by analogy)", "solid La₂BiO₂ from the Materials Project"]}, "capture_of_a_carrier": {"charge_before": 0, "captures": "electron", "zero_phonon_line_eV": 0.5, "relaxation_energy_eV": 0.08, "mean_phonon_energy_meV": null, "huang_rhys_factor": null, "classical_barrier_to_nonradiative_capture_eV": null, "emission_peak_if_radiative_eV": 0.43, "emission_width_at_300_K_eV": 0.15}}, "ground_state": {"method": "r²SCAN+rVV10", "program": "our DFT code", "energy_above_hull_meV_per_atom": 0, "magnetic_order": "none"}, "notes_on_the_results": {"notes": ["Aligned by the mean electrostatic potential, HSE06's valence-band top lies 0.11 eV below r²SCAN+rVV10's, and its conduction-band bottom 0.09 eV above r²SCAN+rVV10's, whose gap is 0.58 eV with the supercell's settings. These values leave out spin–orbit coupling, which narrows the ground state's gap by 0.20 eV. Unless it is said below, a deep level stays put while those edges move, so its depth changes by that edge's shift.", "The level (+1/−1) takes more than one electron at once (negative U), and there the charge 0 lies 0.13 eV higher.", "At a charge of +1, it has 3 La at 2.35 to 2.38 Å, where Bi had 3 Au at 2.91 Å and 6 La at 3.53 to 3.62 Å (of which 3 La are now 4.83 to 4.87 Å away and 3 Au are now 3.22 Å away), and lies 1.6 Å off the site. At a charge of −1, it has 3 La at 2.31 Å, where Bi had 3 Au at 2.91 Å and 6 La at 3.53 to 3.62 Å (of which 3 La are now 4.82 Å away and 3 Au are now 3.63 to 3.78 Å away), and lies 1.6 Å off the site. At a charge of −2, with one unpaired electron, it has 3 La at 2.29 to 2.35 Å, where Bi had 3 Au at 2.91 Å and 6 La at 3.53 to 3.62 Å (of which 3 La are now 4.76 to 4.80 Å away and 3 Au are now 3.60 to 3.77 Å away), and lies 1.6 Å off the site. At a charge of −3, it has 3 La at 2.30 Å, where Bi had 3 Au at 2.91 Å and 6 La at 3.53 to 3.62 Å (of which 3 La are now 4.72 to 4.84 Å away and 3 Au are now 3.59 to 3.75 Å away), and lies 1.6 Å off the site.", "At a charge of 0 the defect can capture an electron from the conduction-band bottom, which frees 0.50 eV. The atoms then move, by 2.9 amu^½ Å in mass-weighted distance, and give 0.08 eV to phonons, so the emission peaks at 0.43 eV. They relax too little within the cell for the phonons' energy to be told from noise, but by a classical estimate the band is 0.15 eV wide at half its height at 300 K. As it came, that energy is 12 meV, for a Huang–Rhys factor of 6.5, which is only for information. The two states' parabolas cross 0.59 eV up, which is the classical barrier to capture without light. Any error in HSE06's gap passes into these energies. This capture is at the level (0/−1), 0.27 eV above the valence-band top and 0.50 eV below the conduction-band bottom. That isn't among the levels above, since the state at a charge of 0 misses being stable by 0.13 eV where it comes nearest. In that state, with one unpaired electron and 51% of the atoms' spin on one Au, three La, two Bi and one O, it has 3 La at 2.33 Å, where Bi had 3 Au at 2.91 Å and 6 La at 3.53 to 3.62 Å (of which 3 La are now 4.78 Å away and 3 Au are now 3.70 to 3.78 Å away), and lies 1.5 Å off the site. With so little relaxation the barrier can't be told from noise either. In our tests in GaN, this method's emission peaks were 0.15 to 0.9 eV too low.", "The spin isn't settled, since with three unpaired electrons the charge of −2 lies only about 0.10 eV higher than with one; and with two unpaired electrons the charge of −3 lies only about 0.13 eV higher than with none. Much of the conduction-band bottom lies on La, whose 4f levels r²SCAN+rVV10 misplaces, so the defect's levels are less sure than usual. That near the conduction-band bottom, and at so high a charge, (−1/−2) and (−2/−3) may not lie in the gap at all, given the error of the correction for the cell's size.", "The level (−2/−3) lies inside r²SCAN's own conduction band, and would leave the gap if it moved with that edge to HSE06's. The charge −2 is stable by only 0.06 eV, which is within this method's error, so it may not be stable at all. Each charge's spin was chosen at a k-point that splits degenerate levels, and in PBEsol unless another came close there, so a higher one may be the true one. Only the nearest neighbours are listed, so longer bonds may be left out."], "on_the_method": {"known_error": "Twenty donors' levels were 0.15 eV from measured ones on average, but the seven deeper than 0.1 eV were 0.4 off and the worst 1.4; formation energies were 0.5 eV off for Schottky and Frenkel pairs, nearly all in halides, and a like calculation of neutral oxygen vacancies was 0.8 eV off."}}, "run_times": {"this_property": ["Our DFT code, r²SCAN single point, 2 runs (20 atoms): 20 s (3×3×3 k-mesh) and 44 s (5×5×5 k-mesh) on 4 vCPUs (AMD EPYC).", "Our DFT code, r²SCAN single point with band energies, 2 runs (20 atoms, 4×4×4 k-mesh): 18 s (bands at 20 k-points) and 32 s (bands at 28 k-points) on 16 vCPUs (AMD EPYC).", "Our DFT code, r²SCAN single point with band energies (20 atoms, 4×4×4 k-mesh, bands at 12 k-points): 56 s on 4 vCPUs (AMD EPYC).", "Our DFT code, HSE06 single point with band energies (20 atoms, 3×3×3 k-mesh, bands at 3 k-points): 4.8 min on 16 vCPUs (AMD EPYC).", "Our DFT code, r²SCAN single point with band energies (20 atoms, 32 k-points, bands at 4 k-points): 32 s on 4 vCPUs (AMD EPYC).", "Our DFT code, r²SCAN DFPT Γ-point phonons, permittivity and Born charges with their ground state (20 atoms, 5×5×5 k-mesh, further k-points of its own for the field's response): 5.3 min on 16 vCPUs (AMD EPYC).", "pydefect, finite-size charge corrections, 27 runs: 2 to 4 s each on 4 vCPUs, summing to 66 s.", "Its runs, timed or not, include those on the perfect crystal, and any on an element, but not those behind its hull of competing phases."]}}